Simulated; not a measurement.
{"formula": "Mn5Co6Ge", "space_group": "Immm", "property": "Bader charges", "method": {"name": "r²SCAN, with Bader's analysis of the density", "program": "our DFT code", "known_error": "In our tests on over 100 crystals, our DFT code's and VASP's mean charges of an element differed by 0.01 e in the median, and by about 0.3 e at most, in perchlorates, where our DFT code's match a calculation with all the electrons."}, "notes": ["A Bader charge is not an oxidation state: in a salt it's usually smaller, and in an alloy it also counts how the atoms share the space.", "Our own script averages the atoms' charges, and gives any maximum of the density on a bond between two like atoms of a non-metal or metalloid to those atoms.", "Electrons between the atoms, as in an electride, count as an atom's unless the density has a maximum there.", "The remaining notes are on the crystal's structure and ground state.", "r²SCAN puts the magnetic metals Cr, Fe and Co too low in energy beside many of their compounds, so one that has been made can seem unstable, most of all where that element is among its competing phases.", "r²SCAN can give a metal moments that are too large, or that the real one lacks, and can choose the wrong order.", "r²SCAN's large moments on Mn made several metals' volumes over 5% too large in our tests."], "structure": {"cell": {"a": 4.013, "b": 5.69, "c": 12.062}, "sites": [["Mn", "2a", 0, 0, 0], ["Mn", "4i", 0, 0, 0.3332], ["Mn", "4j", 0.5, 0, 0.1667], ["Co", "4h", 0, 0.251, 0.5], ["Co", "8l", 0, 0.2497, 0.1672], ["Ge", "2d", 0.5, 0, 0.5]], "relaxed_in": "r²SCAN", "starting_structure": "a calculated one from the Alexandria database"}, "values": {"mean_charges_e": {"Mn": 0.5, "Co": -0.41, "Ge": -0.07}, "mean_basin_volumes_Å3": {"Mn": 10.4, "Co": 12.1, "Ge": 13.2}}, "ground_state": {"method": "r²SCAN", "program": "our DFT code", "energy_above_hull_meV_per_atom": 46, "magnetic_order": "ferromagnetic"}, "run_times": {"this_property": ["Our DFT code, r²SCAN single point with Bader charges (12 atoms, 576 k-points, spin-polarised): 34 s on 16 vCPUs (AMD EPYC)."]}}